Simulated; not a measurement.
{"step": "CH3C(CH2)(CH3)N* → CH3C(CH3)N* + CH2*", "face": "Mo₃Si(110)", "about": "Part of a network of reactions for the thermal atomic layer deposition of Mo3Si on itself. The slab was cut from the crystal at rev-vdW-DF2's lattice (a = 4.891 Å), and is 6.7 Å thick, with its lowest 44% of atoms held and Si outermost. In rev-vdW-DF2 it had the lowest surface energy of 15 endings of 5 low-index faces that aren't polar, each in its smallest cell, at chemical potentials midway between those of the film's equilibria with its two neighbouring solids. In rev-vdW-DF2's tests of this slab with Cl, CO and an adatom, a finer k-mesh than the energies' moved an energy of adsorption by up to 0.008 eV (0.5%), a wider cell (where the site was the same) by 0.005 eV (0.3%), and more held layers by 0.05 eV (3.1%), where the percentages are of those energies' mean size.", "method": "Plane-wave PAW DFT in our DFT code. rev-vdW-DF2 made the structures and vibrations, from starts that learned potentials proposed, and r²SCAN+rVV10, optB88-vdW and RPBE are single points on those structures. optB88-vdW is close kin to rev-vdW-DF2, so their agreement shows little, and RPBE has no dispersion, so it binds large fragments too weakly. A star marks what is adsorbed. Each fragment is alone in its cell on a clean face, where a film that grows is crowded and rough. Energies are electronic, with no zero-point energy unless they say so. The slab is Mo48Si24, with its lowest 32 atoms held, in a cell of 1.35 nm² by 25 Å, with a dipole correction. Its k-mesh is 2×2 shifted for structures and 3×3 shifted for energies, which are extrapolated from a Gaussian smearing of 0.2 eV. Each energy had a search for lower electronic states. rev-vdW-DF2's also tested for a magnet, and the other methods have spin only where it found one. Wavenumbers are with the slab held still, so by the reduced mass the stretch of a bond to one of its atoms is too low, by up to about half where that atom is much the lighter. Reactants and products are each at their lowest found, and apart, from runs that aren't among those timed here. Atoms count as bonded within 1.22 times the sum of their covalent radii plus 0.1 Å, and hollows of different stacking aren't told apart.", "search": "The learned potential PET-MAD began 18 scans and 40 guesses with the bonds half made, and refined the lowest, which it also tried at 24 other places. Another learned potential climbed from 32 copies of the lowest tops. DFT tried 2 of the lowest paths, and a lower one may exist. Moves between sites and conformers are taken to be faster than the step. One calculator jumped between all these structures, which is the likely cause of any warning on its trajectory's energy.", "known_errors": ["Against 15 barriers of small molecules on Ru, Rh, Ir and NiAl, derived from measurements (three are those of functionals that match molecular beams, one of them RPBE), the mean absolute error was 0.41 eV (46% of the mean size) in rev-vdW-DF2, 0.50 (55%) in r²SCAN+rVV10, 0.35 (39%) in optB88-vdW and 0.16 (18%) in RPBE. On average rev-vdW-DF2 put the 7 from the gas 0.56 eV (77%) too low, the 5 splittings on the surface 0.29 eV (31%) too low and the 3 recombinations 0.28 eV (22%) too high. In rev-vdW-DF2, 29 differences between them of over 0.2 eV (0.87 on average) were 58% off, and 86% had the right sign. So rev-vdW-DF2 missed our pass mark (0.2 eV and 25%, with differences under 50% off and 85% right in sign). RPBE met it. Trends between faces are barely tested. No measured case had a halogen, a precursor or a large ligand, or was on Mo or a silicide.", "A random 162 steps were searched again on PET-MAD alone, about three times as hard and from another seed. In rev-vdW-DF2 its top was over 0.1 eV lower (about 14% of a typical barrier) in 24, and that much higher in 11. Only 10 of the lower ones were converged saddles that lead to the products, and those were at most 0.5 eV lower.", "As a test of the program alone, VASP made r²SCAN+rVV10 single points on the same structures for 1099 steps of smaller fragments without spin. Its barriers differed from our DFT code's by a mean 0.004 eV (0.6% of their mean size), and by at most 0.03."], "outcome": "The top is a saddle that was converged on DFT's forces, with a negative curvature along its mode. DFT relaxations from its two sides gave the structures before and after it. Those could stop at 0.05 eV/Å, so either may be a shelf and no true minimum.", "top_above_the_reactants_eV": {"rev-vdW-DF2": 1.33, "r²SCAN+rVV10": 1.38, "optB88-vdW": 1.34, "RPBE": 1.41, "range": "0.08 eV, 6% of their mean size (0.05 eV without RPBE)"}, "reaction_energy_eV": {"rev-vdW-DF2": 0.57, "r²SCAN+rVV10": 0.58, "optB88-vdW": 0.52, "RPBE": 0.31, "range": "0.27 eV, 55% of their mean size (0.06 eV without RPBE)", "signs": "agree"}, "rates": {"about": "By transition-state theory, at kT/h over the highest in free energy of the top and the two sides, with no tunnelling, diffusion or count of equivalent paths. Where two fragments meet, a constant is per site, and is to be multiplied by both coverages. The adsorbate's atoms vibrate harmonically on a rigid slab, with imaginary modes and those under 50 cm⁻¹ raised to that, which understates the entropy of what is loosely bound.", "°C": [200, 300, 400], "forward": {"rev-vdW-DF2_zero_point_change_to_the_top_eV": -0.06, "rev-vdW-DF2_prefactor_over_the_top_at_300_°C_per_s": "6.6e+12", "log10_rate_constant_per_s": {"rev-vdW-DF2": [-0.7, 1.7, 3.4], "r²SCAN+rVV10": [-1.2, 1.3, 3.1], "optB88-vdW": [-0.8, 1.6, 3.3], "RPBE": [-1.5, 1.0, 2.8], "range": [0.8, 0.7, 0.6], "range_without_RPBE": [0.5, 0.4, 0.3]}}, "backward": {"rev-vdW-DF2_zero_point_change_to_the_top_eV": 0.04, "rev-vdW-DF2_prefactor_over_the_top_at_300_°C_per_s": "1.2e+11", "log10_rate_constant_per_s": {"rev-vdW-DF2": [2.6, 4.0, 5.1], "r²SCAN+rVV10": [2.2, 3.7, 4.8], "optB88-vdW": [2.0, 3.6, 4.6], "RPBE": [-1.0, 1.1, 2.5], "range": [3.6, 2.9, 2.6], "range_without_RPBE": [0.6, 0.4, 0.5]}}}, "in_rev-vdW-DF2": {"apart": {"CH3C(CH2)(CH3)N*": "C to 1 Si; N to 2 Mo and 1 Si", "CH2*": "C to 1 Mo and 1 Si", "CH3C(CH3)N*": "N to 1 Mo and 1 Si"}, "along_the_path": {"before": {"eV_against_the_top_on_the_structures_mesh": -0.6, "parting_C1–C4_Å": 1.53, "bonded": "C to 1 Mo; N to 2 Mo and 1 Si"}, "top": {"eV_against_the_top_on_the_structures_mesh": 0.0, "parting_C1–C4_Å": 2.07, "bonded": "C to 1 Mo and 1 Si; C to 1 Mo; N to 2 Mo and 1 Si"}, "after": {"eV_against_the_top_on_the_structures_mesh": -0.56, "parting_C1–C4_Å": 3.75, "bonded": "C to 1 Mo and 1 Si; N to 1 Mo and 1 Si"}}, "at_the_top": {"bonds_to_the_slab_Å": {"C1–Si(s)": [1.94], "C1–Mo(s)": [2.42], "C4–Mo(s)": [2.66], "N13–Si(s)": [1.77], "N13–Mo(s)": [2.17, 2.26]}, "own_bonds_Å": {"C4–C5": 1.51, "C4–C9": 1.52, "C4–N13": 1.4}, "bader_charge_e": -1.79, "bader_charges_e": {"C1": -0.84, "C4": 0.41, "C5": 0.03, "C9": 0.03, "N13": -1.56}, "work_function_eV": {"clean": 4.7, "with_it": 4.07}, "d_band_centre_of_the_bonded_atoms_when_clean_eV": -0.28, "largest_move_of_a_slab_atom_Å": 0.21, "wavenumbers_cm-1": "264i 105 120 163 211 244 253 297 324 329 433 475 555 610 660 825 908 955 964 988 1026 1061 1192 1235 1328 1342 1357 1415 1418 1434 1439 2918 2926 2978 2985 2986 3022 3028 3068", "structure_Å": "C1 0.00 0.00 1.52; H2 0.51 0.87 1.96; H3 -0.05 -0.83 2.23; C4 -1.88 0.66 2.05; C5 -2.35 -0.43 2.98; H6 -1.63 -0.60 3.80; H7 -3.31 -0.11 3.42; H8 -2.53 -1.38 2.46; C9 -1.48 1.93 2.79; H10 -1.03 2.66 2.10; H11 -0.77 1.71 3.60; H12 -2.39 2.37 3.23; N13 -2.74 0.91 0.97; Mo(s) -1.29 0.24 -0.51; Si(s) 1.11 -0.61 0.06; Mo(s) -4.24 0.02 -0.47; Si(s) -2.90 2.38 -0.01"}}, "run_times": ["a search for a fragment's poses with the learned potential PET-MAD (85 atoms): 591 s on 16 vCPUs (AMD EPYC).", "a search for a step's saddles with the learned potential PET-MAD (85 atoms): 654 s on 16 vCPUs (AMD EPYC).", "rev-vdW-DF2 search for a saddle and its ends in our DFT code, with the learned potential PET-MAD choosing the steps (85 atoms): 468 s on 16 vCPUs (AMD EPYC).", "rev-vdW-DF2 relaxation of a slab in our DFT code (72 atoms): 31 s on 16 vCPUs (AMD EPYC).", "rev-vdW-DF2 single point on a slab in our DFT code, with a search for lower electronic states, 3 runs (72 to 85 atoms): 15 to 998 s each on 16 vCPUs (AMD EPYC, Intel Xeon).", "r²SCAN+rVV10 single point on a slab in our DFT code, with a search for lower electronic states, 2 runs (72 to 85 atoms): 108 to 148 s each on 16 vCPUs (AMD EPYC).", "optB88-vdW single point on a slab in our DFT code, with a search for lower electronic states, 2 runs (72 to 85 atoms): 43 to 70 s each on 16 vCPUs (AMD EPYC).", "RPBE single point on a slab in our DFT code, with a search for lower electronic states, 2 runs (72 to 85 atoms): 35 to 69 s each on 16 vCPUs (AMD EPYC, Intel Xeon).", "searches for saddles and their ends with a learned potential, and not DFT (85 atoms): 6 s on one shared H100.", "rev-vdW-DF2 force constants of an adsorbate by finite differences in our DFT code, 3 runs (85 atoms): 413 to 1,982 s each on 16 vCPUs (AMD EPYC, Intel Xeon)."]}